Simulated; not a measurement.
{"series": "Ions by the loss of X from Se(CF3)X, in the gas", "what_changes": "the ligand X", "about": "These values are gathered from the members' own records, and the series may have further members that aren't given here. A pair of members is compared in the methods that have both. The methods disagree on it if two put it in opposite orders, each by more than any stated margin, and it's otherwise too close to tell if one is within that margin. Signs are counted likewise. A percentage is null where the mean size is within the margin. Agreement between methods doesn't show that they're right.", "quantities": [{"quantity": "the threshold at 0 K of dissociative attachment, with the electron on what is lost, in eV", "methods_and_checks": ["A threshold is the least energy that an electron has to bring for the parts at rest, with no barrier or resonance calculated, and a negative one means that the step gives out energy. Single points in PySCF, in a triple-zeta basis with diffuse functions (quadruple zeta for CCSD(T)), on ωB97X-D3(BJ) structures, with a shared spin–orbit shift and, unless the value is vertical, zero-point energy. A member may never have been made. Each ion has the lowest form that any start reached. Other isomers weren't searched for, and may lie lower. Thresholds of attachment aren't checked against measurements."], "members": [{"member": "e⁻ + SeH(CF3) → Se(CF3) + H⁻ (X = H)", "ωB97M-V": 2.49, "PBE0-D3(BJ)": 2.64, "r²SCAN-D4": 2.58, "B2GP-PLYP-D3(BJ)": 2.69, "CCSD(T)": 2.58}, {"member": "e⁻ + SeMe(CF3) → Se(CF3) + CH3⁻ (X = Me)", "ωB97M-V": 2.75, "PBE0-D3(BJ)": 2.87, "r²SCAN-D4": 2.77, "B2GP-PLYP-D3(BJ)": 2.79, "CCSD(T)": 2.75}, {"member": "e⁻ + Se(CF3)2 → Se(CF3) + CF3⁻ (X = CF3, trifluoromethyl)", "ωB97M-V": 0.88, "PBE0-D3(BJ)": 1.09, "r²SCAN-D4": 1.07, "B2GP-PLYP-D3(BJ)": 0.93, "CCSD(T)": 0.93}, {"member": "e⁻ + Se(CF3)Cl → Se(CF3) + Cl⁻ (X = Cl)", "ωB97M-V": -1.0, "PBE0-D3(BJ)": -0.89, "r²SCAN-D4": -0.94, "B2GP-PLYP-D3(BJ)": -1.0, "CCSD(T)": -0.97}], "agreement": {"margin": 0.05, "all methods": {"on_each_member's_sign": {"agree": 4, "disagree": 0}, "on_each_pair's_order": {"agree": 6, "disagree": 0}}, "PBE0-D3(BJ) against ωB97M-V": {"on_each_member's_sign": {"agree": 4, "disagree": 0}, "on_each_pair's_order": {"agree": 6, "disagree": 0}, "mean_difference": 0.148, "mean_absolute_difference_as_percent_of_the_mean_size": 8.3, "mean_absolute_difference_in_changes_between_members_as_percent_of_their_mean_size": 2.6}, "r²SCAN-D4 against ωB97M-V": {"on_each_member's_sign": {"agree": 4, "disagree": 0}, "on_each_pair's_order": {"agree": 6, "disagree": 0}, "mean_difference": 0.09, "mean_absolute_difference_as_percent_of_the_mean_size": 5.1, "mean_absolute_difference_in_changes_between_members_as_percent_of_their_mean_size": 4.2}, "B2GP-PLYP-D3(BJ) against ωB97M-V": {"on_each_member's_sign": {"agree": 4, "disagree": 0}, "on_each_pair's_order": {"agree": 6, "disagree": 0}, "mean_difference": 0.0725, "mean_absolute_difference_as_percent_of_the_mean_size": 4.1, "mean_absolute_difference_in_changes_between_members_as_percent_of_their_mean_size": 4.7}, "CCSD(T) against ωB97M-V": {"on_each_member's_sign": {"agree": 4, "disagree": 0}, "on_each_pair's_order": {"agree": 6, "disagree": 0}, "mean_difference": 0.0425, "mean_absolute_difference_as_percent_of_the_mean_size": 2.4, "mean_absolute_difference_in_changes_between_members_as_percent_of_their_mean_size": 2.3}}}, {"quantity": "the threshold at 0 K of dissociative ionisation, in eV", "methods_and_checks": ["A threshold is the least energy that an electron has to bring for the parts at rest, with no barrier or resonance calculated, and a negative one means that the step gives out energy. Single points in PySCF, in a triple-zeta basis with diffuse functions (quadruple zeta for CCSD(T)), on ωB97X-D3(BJ) structures, with a shared spin–orbit shift and, unless the value is vertical, zero-point energy. A member may never have been made. Each ion has the lowest form that any start reached. Other isomers weren't searched for, and may lie lower. The check that follows covers only the members that are marked as within it. On 16 measured thresholds of dissociative ionisation (of halomethanes, three hydrides and three carbonyls), ωB97M-V is off by a mean of 0.25 eV (2.1%), which passes the limit of 3% that was set beforehand, as do its trends."], "members": [{"member": "e⁻ + SeH(CF3) → Se(CF3)⁺ + H + 2 e⁻ (X = H)", "ωB97M-V": 13.22, "PBE0-D3(BJ)": 13.1, "r²SCAN-D4": 13.14, "B2GP-PLYP-D3(BJ)": 13.13, "CCSD(T)": 13.25}, {"member": "e⁻ + SeMe(CF3) → Se(CF3)⁺ + CH3 + 2 e⁻ (X = Me)", "ωB97M-V": 12.76, "PBE0-D3(BJ)": 12.67, "r²SCAN-D4": 12.52, "B2GP-PLYP-D3(BJ)": 12.67, "CCSD(T)": 12.76}, {"member": "e⁻ + Se(CF3)2 → Se(CF3)⁺ + CF3 + 2 e⁻ (X = CF3, trifluoromethyl)", "ωB97M-V": 12.67, "PBE0-D3(BJ)": 12.47, "r²SCAN-D4": 12.45, "B2GP-PLYP-D3(BJ)": 12.51, "CCSD(T)": 12.65}, {"member": "e⁻ + Se(CF3)Cl → Se(CF3)⁺ + Cl + 2 e⁻ (X = Cl)", "ωB97M-V": 12.54, "PBE0-D3(BJ)": 12.51, "r²SCAN-D4": 12.51, "B2GP-PLYP-D3(BJ)": 12.43, "CCSD(T)": 12.5}], "agreement": {"margin": 0.05, "all methods": {"on_each_member's_sign": {"agree": 4, "disagree": 0}, "on_each_pair's_order": {"agree": 4, "disagree": 1, "too_close_to_tell": 1}}, "PBE0-D3(BJ) against ωB97M-V": {"on_each_member's_sign": {"agree": 4, "disagree": 0}, "on_each_pair's_order": {"agree": 5, "disagree": 0, "too_close_to_tell": 1}, "mean_difference": -0.11, "mean_absolute_difference_as_percent_of_the_mean_size": 0.9, "mean_absolute_difference_in_changes_between_members_as_percent_of_their_mean_size": 25.4}, "r²SCAN-D4 against ωB97M-V": {"on_each_member's_sign": {"agree": 4, "disagree": 0}, "on_each_pair's_order": {"agree": 4, "disagree": 1, "too_close_to_tell": 1}, "mean_difference": -0.143, "mean_absolute_difference_as_percent_of_the_mean_size": 1.1, "mean_absolute_difference_in_changes_between_members_as_percent_of_their_mean_size": 36.2}, "B2GP-PLYP-D3(BJ) against ωB97M-V": {"on_each_member's_sign": {"agree": 4, "disagree": 0}, "on_each_pair's_order": {"agree": 6, "disagree": 0}, "mean_difference": -0.112, "mean_absolute_difference_as_percent_of_the_mean_size": 0.9, "mean_absolute_difference_in_changes_between_members_as_percent_of_their_mean_size": 10.8}, "CCSD(T) against ωB97M-V": {"on_each_member's_sign": {"agree": 4, "disagree": 0}, "on_each_pair's_order": {"agree": 6, "disagree": 0}, "mean_difference": -0.0075, "mean_absolute_difference_as_percent_of_the_mean_size": 0.2, "mean_absolute_difference_in_changes_between_members_as_percent_of_their_mean_size": 10.8}}}, {"quantity": "the threshold at 0 K of dissociative attachment, with the electron on what remains, in eV", "methods_and_checks": ["A threshold is the least energy that an electron has to bring for the parts at rest, with no barrier or resonance calculated, and a negative one means that the step gives out energy. Single points in PySCF, in a triple-zeta basis with diffuse functions (quadruple zeta for CCSD(T)), on ωB97X-D3(BJ) structures, with a shared spin–orbit shift and, unless the value is vertical, zero-point energy. A member may never have been made. Each ion has the lowest form that any start reached. Other isomers weren't searched for, and may lie lower. Thresholds of attachment aren't checked against measurements."], "members": [{"member": "e⁻ + SeH(CF3) → Se(CF3)⁻ + H (X = H)", "ωB97M-V": 0.35, "PBE0-D3(BJ)": 0.37, "r²SCAN-D4": 0.37, "B2GP-PLYP-D3(BJ)": 0.3, "CCSD(T)": 0.34}, {"member": "e⁻ + SeMe(CF3) → Se(CF3)⁻ + CH3 (X = Me)", "ωB97M-V": -0.1, "PBE0-D3(BJ)": -0.06, "r²SCAN-D4": -0.25, "B2GP-PLYP-D3(BJ)": -0.16, "CCSD(T)": -0.15}, {"member": "e⁻ + Se(CF3)2 → Se(CF3)⁻ + CF3 (X = CF3, trifluoromethyl)", "ωB97M-V": -0.19, "PBE0-D3(BJ)": -0.26, "r²SCAN-D4": -0.32, "B2GP-PLYP-D3(BJ)": -0.32, "CCSD(T)": -0.26}, {"member": "e⁻ + Se(CF3)Cl → Se(CF3)⁻ + Cl (X = Cl)", "ωB97M-V": -0.32, "PBE0-D3(BJ)": -0.22, "r²SCAN-D4": -0.26, "B2GP-PLYP-D3(BJ)": -0.39, "CCSD(T)": -0.4}], "agreement": {"margin": 0.05, "all methods": {"on_each_member's_sign": {"agree": 4, "disagree": 0}, "on_each_pair's_order": {"agree": 4, "disagree": 1, "too_close_to_tell": 1}}, "PBE0-D3(BJ) against ωB97M-V": {"on_each_member's_sign": {"agree": 4, "disagree": 0}, "on_each_pair's_order": {"agree": 5, "disagree": 0, "too_close_to_tell": 1}, "mean_difference": 0.0225, "mean_absolute_difference_as_percent_of_the_mean_size": 24.0, "mean_absolute_difference_in_changes_between_members_as_percent_of_their_mean_size": 25.2}, "r²SCAN-D4 against ωB97M-V": {"on_each_member's_sign": {"agree": 4, "disagree": 0}, "on_each_pair's_order": {"agree": 4, "disagree": 1, "too_close_to_tell": 1}, "mean_difference": -0.05, "mean_absolute_difference_as_percent_of_the_mean_size": 37.5, "mean_absolute_difference_in_changes_between_members_as_percent_of_their_mean_size": 37.1}, "B2GP-PLYP-D3(BJ) against ωB97M-V": {"on_each_member's_sign": {"agree": 4, "disagree": 0}, "on_each_pair's_order": {"agree": 6, "disagree": 0}, "mean_difference": -0.0775, "mean_absolute_difference_as_percent_of_the_mean_size": 32.3, "mean_absolute_difference_in_changes_between_members_as_percent_of_their_mean_size": 11.9}, "CCSD(T) against ωB97M-V": {"on_each_member's_sign": {"agree": 4, "disagree": 0}, "on_each_pair's_order": {"agree": 6, "disagree": 0}, "mean_difference": -0.0525, "mean_absolute_difference_as_percent_of_the_mean_size": 21.9, "mean_absolute_difference_in_changes_between_members_as_percent_of_their_mean_size": 11.0}}}]}